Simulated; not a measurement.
{"formula": "FeRh3Sb8", "space_group": "P2/m", "property": "magnetic ground state among collinear orders", "method": {"name": "r²SCAN", "program": "dft", "known_error": "On metals of V to Ni other than oxides and halides in our tests, it told rightly whether a magnet has a net moment or is an antiferromagnet in 82 of 96, made strong magnets' net moments 14% too large on average, and gave moments to 13 of 22 that have no magnetic order. Its competing phases and elements may have used any of our builds. Put on one zero, their energies agreed within 0.13 meV per atom in nine of ten, but about one magnetic run in fifty ended in another state."}, "notes": ["The moments are spins alone, and a site's is that within a sphere whose radius is about 0.4 of its atom's shortest bond.", "A label such as Sb3 counts that element's sites, in the structure's order.", "The values with spin–orbit coupling rest on a further run, with no atom moved and the spins started along c. All the others leave it out.", "r²SCAN puts the magnetic metals Cr, Fe and Co too low in energy beside many of their compounds, so one that has been made can seem unstable, most of all where that element is among its competing phases.", "Plain r²SCAN's moments in the antiferromagnetic metals that we tested were about right where the measured ones are large, but 1 to 2 μB too high where those are about 2 μB or less. Plain r²SCAN also gives moments, small or large, to many metals that have no magnetic order."], "caution": "Some of these results are doubtful; see the notes after them.", "structure": {"cell": {"a": 5.671, "b": 3.564, "c": 13.175, "beta": 89.93}, "sites": [["Fe", "1a", 0, 0, 0], ["Rh", "1c", 0, 0, 0.5], ["Rh", "2n", 0.4999, 0.5, 0.2493], ["Sb", "2m", 0.1962, 0, 0.3186], ["Sb", "2m", 0.194, 0, 0.8198], ["Sb", "2n", 0.3, 0.5, 0.0687], ["Sb", "2n", 0.3044, 0.5, 0.5692]], "relaxed_in": "r²SCAN", "starting_structure": "a calculated one, made by putting other elements into a structure from the Materials Project or the Crystallography Open Database and relaxing it with the learned potential PET-OMat"}, "values": {"magnetic_order": "antiferromagnetic", "kind_of_order_is_decided_in_this_method": true, "net_moment_μB_per_formula_unit": 0.0, "site_moments_μB": {"Fe": [2.08, -2.08], "Sb3": [0.04, -0.04]}, "with_spin_orbit": {"sizes_of_spin_moments_μB": {"Fe": 2.08}}, "without_it_on_the_same_k_points": {"sizes_of_spin_moments_μB": {"Fe": 2.08}}, "list_of_orders": [{"order": "the ground state's order (spins opposed in none of the Fe–Fe pairs at 3.56 Å, all at 5.67 Å and all at 13.17 Å)", "energy_meV_per_magnetic_atom": -6.8}, {"order": "spins opposed in none of the Fe–Fe pairs at 3.56 Å, all at 5.67 Å and none at 13.17 Å", "energy_meV_per_magnetic_atom": -5.6}, {"order": "parallel spins", "energy_meV_per_magnetic_atom": 0}, {"order": "spins opposed in none of the Fe–Fe pairs at 3.56 Å, none at 5.67 Å and all at 13.17 Å", "energy_meV_per_magnetic_atom": 6.3}, {"order": "spins opposed in all of the Fe–Fe pairs at 3.56 Å, none at 5.67 Å and none at 13.17 Å", "energy_meV_per_magnetic_atom": 45}]}, "ground_state": {"method": "r²SCAN", "program": "dft", "energy_above_hull_meV_per_atom": 79}, "notes_on_the_results": {"notes": ["By their coarse meshes of k-points, the list's energies can be several meV off.", "Spins are parallel out to 3.56 Å, and opposed in all of the Fe–Fe pairs at 5.67 Å and in all at 6.70 Å. The spins form alternating (101) layers, 5.2 Å apart.", "This is the lowest state found from 16 collinear starts. The list's distances and energies, per Fe, are from rougher runs with fewer k-points, on the structure relaxed from parallel spins. With the two compared states relaxed and with the full k-points, this state lies 5.8 meV per Fe below parallel spins. The list leaves out further states, from +18.7 up."]}}